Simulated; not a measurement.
{"formula": "Nb2NiPt9", "space_group": "P4/mmm", "property": "altermagnetism and spin splitting", "method": {"name": "r²SCAN", "program": "dft", "known_error": "Its classing of a given order agreed with a second analysis for all 137 antiferromagnets in our tests, so it is as sure as the calculated order and structure."}, "notes": ["In the calculated order, spins are opposed in half of the Ni–Ni pairs at 3.95 Å and in all at 5.58 Å. The real crystal's pattern can be another.", "The values leave out spin–orbit coupling.", "The remaining notes are on the crystal's structure and ground state.", "r²SCAN can give a metal moments that are too large, or that the real one lacks, and can choose the wrong order."], "values": {"is_altermagnet": false, "largest_spin_moment_within_a_sphere_μB": 1.08}, "structure": {"cell": {"a": 3.948, "c": 11.748}, "sites": [["Nb", "2g", 0, 0, 0.3228], ["Ni", "1a", 0, 0, 0], ["Pt", "1c", 0.5, 0.5, 0], ["Pt", "2e", 0, 0.5, 0.5], ["Pt", "2h", 0.5, 0.5, 0.3342], ["Pt", "4i", 0, 0.5, 0.1663]], "relaxed_in": "r²SCAN", "starting_structure": "a calculated one from the Alexandria database"}, "ground_state": {"method": "r²SCAN", "program": "dft", "energy_above_hull_meV_per_atom": 12, "magnetic_order": "antiferromagnetic"}, "notes_on_the_results": {"notes": ["It isn't an altermagnet, since a translation takes one spin's atoms to the other's, which makes the two spins' bands the same at every k-point. None of the orders that were searched is one."]}}